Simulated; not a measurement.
{"formula": "Ba2RhCu2", "space_group": "R-3m", "property": "optical response and colour of a metal", "method": {"name": "r²SCAN+rVV10", "program": "dft", "known_error": "In our tests on 21 metals, its reflectance near 633 nm missed the measured one by 4 percentage points in the median, but by 19 to 28 in copper, TiN and AuAl₂, and in an earlier test by 38 in VN."}, "notes": ["The spectrum is that of independent particles, without local fields or spin–orbit coupling. The free electrons' damping isn't calculated, but taken as 0.1 eV. The transitions between bands are smeared by 0.1 eV, and their lifetimes, which would smooth peaks and dips, are left out.", "A reflectance is a flat surface's at normal incidence, and the colour is that of its mirror reflection in daylight. They and ε are means over polarisations. The film is free-standing and has that mean ε, and the sunlight is AM1.5G. The sphere is far smaller than the wavelength, and a value for a range is a mean over photon energy. The dip is the lowest clear local minimum from 390 to 750 nm, and its place is only rough.", "r²SCAN+rVV10 puts the filled d bands of Cu too high, so any transitions from them begin too low, in a true metal by some tenths of an eV. Local fields would change ε most for light polarised perpendicular to its layers.", "The lowest plasmon is taken as the first energy at which ε₁ rises through zero with an ε₂ under 2, or under 5 if that zero is sharp. The strongest peak of energy loss can lie far higher."], "values": {"unscreened_plasma_energy_of_free_electrons_eV": 2.97, "least_unscreened_plasma_energy_over_polarisations_eV": 2.92, "polarisation_of_plasmon_and_onset": "none, as they are those of the mean ε", "lowest_plasmon_eV": 7.05, "interband_onset_eV": null, "reflectance_percent": {"450 nm": 47, "550 nm": 41, "633 nm": 42, "650 nm": 44}, "permittivity_at_633_nm": {"ε1": -0.24, "ε2": 8.9}, "dip_in_reflectance": {"wavelength_nm": 560, "reflectance_percent": 41}, "interband_ε2": {"0.5 eV": 53, "0.75 eV": 43, "1 eV": 25, "1.25 eV": 15, "1.5 eV": 10, "2 eV": 9.0, "3 eV": 6.9, "5 eV": 3.6}, "plasmonic_quality_−ε1/ε2_at_633_nm": 0.03, "colour_CIELAB": {"L*": 71, "a*": 1, "b*": -4, "C*": 4}, "sunlight_absorbed_by_an_opaque_piece_percent": 48, "daylight_through_a_10_nm_film_percent": 42, "width_of_hyperbolic_range_eV": 0.0, "absorption_of_a_small_sphere_in_water_um2_per_um3": {"400 to 700 nm": 25, "700 to 1350 nm": 9.8}, "mean_interband_ε2_from_800_to_2500_nm": 28}, "structure": {"cell": {"a": 4.314, "c": 27.882}, "sites": [["Ba", "6c", 0, 0, 0.424], ["Rh", "3a", 0, 0, 0], ["Cu", "6c", 0, 0, 0.3197]], "relaxed_in": "r²SCAN+rVV10", "starting_structure": "a calculated one from the Alexandria database"}, "ground_state": {"method": "r²SCAN+rVV10", "program": "dft", "energy_above_hull_meV_per_atom": 64, "magnetic_order": "none"}, "notes_on_the_results": {"notes": ["The free electrons' plasma energy is 2.97 eV (2.9 across c and 3.1 along c). The mean ε₁ first rises through zero at 1.99 eV, but with an ε₂ of 9.0 that is too damped to count as a plasmon. The lowest zero that is sharp, or has little loss, is the plasmon at 7.05 eV. By axis, the lowest plasmons are: 6.57 eV (a zero at 0.35 eV is too damped) across c and 7.19 eV (a zero at 1.28 eV is too damped) along c.", "Up to 8 eV, the mean ε₂ of the transitions between bands has a local peak of 53 at 0.5 eV. It is already over 1 at 0.3 eV, the lowest energy that is looked at, so no onset is given. A clear window, in which it stays under 1 just above the plasmon, is looked for only where the plasmon lies under 5 eV.", "At 633 nm, by axis, ε is −2.5 + 9.5i across c and 4.3 + 7.7i along c. Depending on the polarisation, it reflects 48% across c and 32% along c, a contrast of 16 points.", "The absorption of a small sphere of it in water has no strong, clear peak between 0.5 and 5 eV, but rises to 113 μm² per μm³ by 5 eV. The sphere's plasmon needs ε₁ near −3.5 and a small ε₂.", "From 1.28 eV to 4.09 eV, ε₁ is negative for one polarisation and positive for another, and that is the widest of several such stretches. But to count as hyperbolic it has to be larger in size than ε₂ in both, and no such range is 0.05 eV wide. Within that stretch it comes nearest at 1.55 eV, where ε is −8.4 + 13i across c and 3.2 + 4.8i along c."]}, "run_times": {"this_property": ["r²SCAN+rVV10 single point with independent-particle optics (5 atoms, 400 k-points, 94 bands, k·p interpolation between the k-points): 47 s on 4 vCPUs (AMD EPYC)."]}}